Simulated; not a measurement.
{"step": "Ti(NH3)I2* → Ti(NH2)I2* + H*", "face": "TiN(100)", "about": "Part of a network of reactions for the thermal atomic layer deposition of TiN on itself. The slab was cut from the crystal at rev-vdW-DF2's lattice (a = 4.230 Å), and is 6.4 Å thick, with its lowest 50% of atoms held and N and Ti outermost. In rev-vdW-DF2 it had the lowest surface energy of 6 endings with the film's own formula, of 6 low-index faces that aren't polar, each in its smallest cell. In rev-vdW-DF2's tests of this slab with Cl, CO and an adatom, a finer k-mesh than the energies' moved an energy of adsorption by up to 0.03 eV (1.4%), a wider cell (where the site was the same) by 0.010 eV (0.5%), and more held layers by 0.12 eV (6.2%), where the percentages are of those energies' mean size. Its low work function can bring the program's warning of density in the vacuum, but 7.5 Å more vacuum moved the energies of NH₃, NH₂ and Br by under 0.001 eV (0.1% of their binding). Vibrations are taken on a rigid slab, so by the reduced mass the stretch of a bond to one of its N, other than H's, can be a quarter or more too low.", "method": "Plane-wave PAW DFT in our DFT code. rev-vdW-DF2 made the structures and vibrations, from starts that learned potentials proposed, and r²SCAN+rVV10, optB88-vdW and RPBE are single points on those structures. optB88-vdW is close kin to rev-vdW-DF2, so their agreement shows little, and RPBE has no dispersion, so it binds large fragments too weakly. A star marks what is adsorbed. Each fragment is alone in its cell on a clean face, where a film that grows is crowded and rough. Energies are electronic, with no zero-point energy unless they say so. The slab is Ti48N48, with its lowest 48 atoms held, in a cell of 1.07 nm² by 25 Å, with a dipole correction. Its k-mesh is 2×2 shifted for structures and 3×3 for energies, which are extrapolated from a Gaussian smearing of 0.2 eV. Each energy had a search for lower electronic states. rev-vdW-DF2's also tested for a magnet, and the other methods have spin only where it found one. Wavenumbers are with the slab held still, so by the reduced mass the stretch of a bond to one of its atoms is too low, by up to about half where that atom is much the lighter. Reactants and products are each at their lowest found, and apart, from runs that aren't among those timed here. Atoms count as bonded within 1.22 times the sum of their covalent radii plus 0.1 Å, and hollows of different stacking aren't told apart.", "search": "The learned potential PET-MAD began 18 scans and 40 guesses with the bonds half made, and refined the lowest, which it also tried at 24 other places. Another learned potential climbed from 32 copies of the lowest tops. DFT tried 2 of the lowest paths, and a lower one may exist. Moves between sites and conformers are taken to be faster than the step. One calculator jumped between all these structures, which is the likely cause of any warning on its trajectory's energy.", "known_errors": ["Against 15 barriers of small molecules on Ru, Rh, Ir and NiAl, derived from measurements (three are those of functionals that match molecular beams, one of them RPBE), the mean absolute error was 0.41 eV (46% of the mean size) in rev-vdW-DF2, 0.50 (55%) in r²SCAN+rVV10, 0.35 (39%) in optB88-vdW and 0.16 (18%) in RPBE. On average rev-vdW-DF2 put the 7 from the gas 0.56 eV (77%) too low, the 5 splittings on the surface 0.29 eV (31%) too low and the 3 recombinations 0.28 eV (22%) too high. In rev-vdW-DF2, 29 differences between them of over 0.2 eV (0.87 on average) were 58% off, and 86% had the right sign. So rev-vdW-DF2 missed our pass mark (0.2 eV and 25%, with differences under 50% off and 85% right in sign). RPBE met it. Trends between faces are barely tested. No measured case had a halogen, a precursor or a large ligand, or was on Mo or a silicide.", "In all 26 whole reactions that were checked against tabulated enthalpies (of metal halides, carbonyls and RuO₄), all four methods put the way from the gaseous precursor to the film too far uphill, by a mean 1.6 to 1.9 eV a molecule (47% to 57% of the mean size). Their spread doesn't show this error, and how it's shared among the steps is unknown.", "A random 162 steps were searched again on PET-MAD alone, about three times as hard and from another seed. In rev-vdW-DF2 its top was over 0.1 eV lower (about 14% of a typical barrier) in 24, and that much higher in 11. Only 10 of the lower ones were converged saddles that lead to the products, and those were at most 0.5 eV lower.", "As a test of the program alone, VASP made r²SCAN+rVV10 single points on the same structures for 1099 steps of smaller fragments without spin. Its barriers differed from our DFT code's by a mean 0.004 eV (0.6% of their mean size), and by at most 0.03."], "outcome": "The top is a saddle that was converged on DFT's forces, with a negative curvature along its mode. DFT relaxations from its two sides gave the structures before and after it. Those could stop at 0.05 eV/Å, so either may be a shelf and no true minimum.", "top_above_the_reactants_eV": {"rev-vdW-DF2": 0.52, "r²SCAN+rVV10": 0.56, "optB88-vdW": 0.59, "RPBE": 0.78, "range": "0.26 eV, 42% of their mean size (0.07 eV without RPBE)"}, "reaction_energy_eV": {"rev-vdW-DF2": -0.47, "r²SCAN+rVV10": -0.64, "optB88-vdW": -0.55, "RPBE": -0.3, "range": "0.34 eV, 69% of their mean size (0.17 eV without RPBE)", "signs": "agree"}, "rates": {"about": "By transition-state theory, at kT/h over the highest in free energy of the top and the two sides, with no tunnelling, diffusion or count of equivalent paths. Where two fragments meet, a constant is per site, and is to be multiplied by both coverages. The adsorbate's atoms vibrate harmonically on a rigid slab, with imaginary modes and those under 50 cm⁻¹ raised to that, which understates the entropy of what is loosely bound.", "°C": [200, 300, 400], "forward": {"rev-vdW-DF2_zero_point_change_to_the_top_eV": -0.14, "rev-vdW-DF2_prefactor_over_the_top_at_300_°C_per_s": "6.8e+11", "log10_rate_constant_per_s": {"rev-vdW-DF2": [7.8, 8.5, 9.0], "r²SCAN+rVV10": [7.4, 8.2, 8.7], "optB88-vdW": [7.1, 7.9, 8.5], "RPBE": [5.0, 6.2, 7.0], "range": [2.8, 2.3, 2.0], "range_without_RPBE": [0.7, 0.6, 0.5]}}, "backward": {"rev-vdW-DF2_zero_point_change_to_the_top_eV": 0.03, "rev-vdW-DF2_prefactor_over_the_top_at_300_°C_per_s": "5.6e+12", "log10_rate_constant_per_s": {"rev-vdW-DF2": [1.9, 3.8, 5.1], "r²SCAN+rVV10": [-0.4, 1.9, 3.5], "optB88-vdW": [0.3, 2.5, 4.0], "RPBE": [0.9, 2.9, 4.4], "range": [2.3, 1.9, 1.6], "range_without_RPBE": [2.3, 1.9, 1.6]}}}, "in_rev-vdW-DF2": {"apart": {"Ti(NH3)I2*": "Ti to 1 N and 4 Ti; I to 1 Ti (×2)", "Ti(NH2)I2*": "Ti to 1 N and 4 Ti; I to 1 Ti (×2); N to 1 Ti", "H*": "H to 1 Ti"}, "along_the_path": {"before": {"eV_against_the_top_on_the_structures_mesh": -0.51, "parting_N4–H6_Å": 1.03, "bonded": "Ti to 1 N and 4 Ti; I to 1 Ti (×2)"}, "top": {"eV_against_the_top_on_the_structures_mesh": 0.0, "parting_N4–H6_Å": 1.35, "bonded": "Ti to 1 N and 4 Ti; I to 1 Ti (×2); N to 1 Ti; H to 1 N and 1 Ti"}, "after": {"eV_against_the_top_on_the_structures_mesh": -0.52, "parting_N4–H6_Å": 2.3, "bonded": "Ti to 1 N and 4 Ti; I to 1 Ti (×2); N to 1 Ti; H to 1 N"}}, "at_the_top": {"bonds_to_the_slab_Å": {"Ti1–N(s)": [1.95], "Ti1–Ti(s)": [2.64, 3.03, 3.03, 3.39], "I2–Ti(s)": [3.06], "I3–Ti(s)": [3.06], "N4–Ti(s)": [2.3], "H6–N(s)": [1.34], "H6–Ti(s)": [1.97]}, "own_bonds_Å": {"Ti1–I2": 2.69, "Ti1–I3": 2.68, "Ti1–N4": 2.16, "N4–H5": 1.03, "N4–H6": 1.35, "N4–H7": 1.03}, "bader_charge_e": 0.11, "bader_charges_e": {"Ti1": 1.43, "I2": -0.61, "I3": -0.61, "N4": -1.23, "H5": 0.36, "H6": 0.41, "H7": 0.36}, "work_function_eV": {"clean": 3.17, "with_it": 3.62}, "d_band_centre_of_the_bonded_atoms_when_clean_eV": 0.79, "moment_of_the_cell_μB": 0.55, "largest_move_of_a_slab_atom_Å": 0.12, "wavenumbers_cm-1": "1333i 28 32 44 61 65 99 132 160 263 293 401 438 515 656 751 1293 1464 1539 3303 3386", "structure_Å": "Ti1 0.00 0.00 1.95; I2 -2.25 -1.04 2.98; I3 2.48 -0.10 2.98; N4 -0.43 2.11 2.16; H5 0.33 2.51 2.72; H6 -0.62 3.07 1.23; H7 -1.30 2.18 2.71; Ti(s) -0.33 1.63 -0.09; Ti(s) 2.25 -0.05 -0.07; Ti(s) -2.06 -0.91 -0.07; Ti(s) 0.51 -2.61 -0.14; N(s) 0.09 -0.47 0.06; N(s) -0.75 3.73 0.07"}}, "run_times": ["a search for a fragment's poses with the learned potential PET-MAD (103 atoms): 371 s on 16 vCPUs (AMD EPYC).", "a search for a step's saddles with the learned potential PET-MAD (103 atoms): 1,369 s on 16 vCPUs (Intel Xeon).", "rev-vdW-DF2 search for a saddle and its ends in our DFT code, with the learned potential PET-MAD choosing the steps (103 atoms): 1,491 s on 16 vCPUs (AMD EPYC).", "rev-vdW-DF2 relaxation of a slab in our DFT code (96 atoms): 72 s on 16 vCPUs (Intel Xeon).", "rev-vdW-DF2 single point on a slab in our DFT code, with a search for lower electronic states, 2 runs (96 atoms): 53 to 339 s each on 16 vCPUs (AMD EPYC, Intel Xeon).", "r²SCAN+rVV10 single point on a slab in our DFT code, with a search for lower electronic states (96 atoms): 141 s on 16 vCPUs (AMD EPYC).", "optB88-vdW single point on a slab in our DFT code, with a search for lower electronic states (96 atoms): 53 s on 16 vCPUs (AMD EPYC).", "RPBE single point on a slab in our DFT code, with a search for lower electronic states (96 atoms): 125 s on 16 vCPUs (Intel Xeon).", "searches for saddles and their ends with a learned potential, and not DFT (103 atoms): 10 s on one shared H100.", "rev-vdW-DF2 single point on a slab in our DFT code, with a search for lower electronic states (103 atoms): 610 s on 32 vCPUs (Intel Xeon).", "r²SCAN+rVV10 single point on a slab in our DFT code, with a search for lower electronic states (103 atoms): 759 s on 32 vCPUs (Intel Xeon).", "optB88-vdW single point on a slab in our DFT code, with a search for lower electronic states (103 atoms): 529 s on 32 vCPUs (Intel Xeon).", "RPBE single point on a slab in our DFT code, with a search for lower electronic states (103 atoms): 205 s on 32 vCPUs (Intel Xeon).", "rev-vdW-DF2 force constants of an adsorbate by finite differences in our DFT code, 2 runs (103 atoms): 471 to 656 s each on 16 vCPUs (AMD EPYC)."]}